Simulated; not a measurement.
{"formula": "NaLiPtF6", "space_group": "P-31c", "property": "relaxed structure and formation energy", "method": {"name": "r²SCAN", "program": "our DFT code", "known_error": "On oxides and halides in our tests, it missed measured formation enthalpies by 0.07 eV per atom and volumes by 1% on average. Its competing phases and elements may have used any of our builds. Put on one zero, their energies agreed within 0.13 meV per atom in nine of ten, but about one magnetic run in fifty ended in another state."}, "notes": ["A learned potential took the relaxation's first steps, and DFT finished it. No distortion of lower symmetry was looked for, except any that an order of spins or orbitals brings, so the crystal may be unstable against one.", "The values with spin–orbit coupling rest on a further run, with no atom moved. All the others leave it out. In our tests on six compounds, our DFT code and VASP differed by 0.01 eV per atom on average in the coupling's effect on the formation energy.", "The hull is built from a list of measured and predicted phases of these elements, in the same method. Most of those were relaxed by a learned potential and then loosely by DFT, which in a few left the potential's cell as it was.", "In our tests the cohesive energies of 22 transition metals missed by 0.4 eV per atom on average, and a compound carries its elements' errors in proportion.", "The formation energy is relative to bcc Na, bcc Li, fcc Pt and F₂ molecules.", "Our list of phases has no other structure of this formula, so none was compared.", "In our tests on compounds of Rh, Ir, Pd, Pt or Au with oxygen or a halogen, the gap in r²SCAN was typically 30 to 50% narrower than HSE06's, which may itself be too wide.", "With spin–orbit coupling a gap in r²SCAN is usually too narrow, so it needn't be nearer the real one than the gap without."], "structure": {"cell": {"a": 5.401, "c": 8.665}, "sites": [["Na", "2c", "1/3", "2/3", 0.25], ["Li", "2b", 0, 0, 0], ["Pt", "2d", "2/3", "1/3", 0.25], ["F", "12i", 0.0396, 0.3605, 0.6249]], "relaxed_in": "r²SCAN", "before_relaxation": {"source": "a calculated one from the Alexandria database", "space_group": "P-31c", "cell": {"a": 5.509, "c": 8.851}, "sites": [["Na", "2c", "1/3", "2/3", 0.25], ["Li", "2b", 0, 0, 0], ["Pt", "2d", "2/3", "1/3", 0.25], ["F", "12i", 0.0408, 0.3622, 0.6255]]}}, "values": {"formation_energy_eV_per_atom": -2.277, "energy_above_hull_meV_per_atom": 51, "cohesive_energy_eV_per_atom": 3.79, "band_gap_eV": 3.18, "gap_is_direct": true, "least_direct_gap_eV": 3.18, "density_g_per_cm3": 5.14, "volume_Å3_per_atom": 12.16, "magnetic_order": "none", "formation_energy_with_spin_orbit_eV_per_atom": -2.293, "band_gap_with_spin_orbit_eV": 2.99, "least_direct_gap_with_spin_orbit_eV": 3.0, "dimensions_of_bonding": 3, "is_polar": false, "nearest_neighbours_Å": {"Pt–F": 1.95, "Li–F": 2.14, "Na–F": 2.23}, "neighbours": {"Na": "6 F at 2.23 Å [NaF₆ octahedron, angles 77 to 98°]", "Li": "6 F at 2.14 Å [LiF₆ octahedron, angles 83 to 97°]", "Pt": "6 F at 1.95 Å [PtF₆ octahedron, angles 86 to 92°]", "F": "1 Pt at 1.95 Å, 1 Li at 2.14 Å and 1 Na at 2.23 Å"}, "shortest_distances_of_other_pairs_Å": {"Na–Pt": 3.12, "Na–Li": 3.8, "Li–Pt": 3.8}, "lowest_mixture_of_other_formulas": [{"formula": "Li2PtF6", "space_group": "P4_2/mnm", "share_of_atoms": 0.5, "formation_energy_eV_per_atom": -2.35, "structure_is_from": "the Materials Project"}, {"formula": "Na2PtF6", "space_group": "P321", "share_of_atoms": 0.5, "formation_energy_eV_per_atom": -2.306, "structure_is_from": "the Materials Project"}], "energy_above_that_mixture_meV_per_atom": 51}, "notes_on_the_results": {"notes": ["Through its 6 F, Na shares edges with 3 Pt, and corners with 6 Li. Through its 6 F, Li shares corners with 6 Na and 6 Pt. Through its 6 F, Pt shares edges with 3 Na, and corners with 6 Li.", "No moments survive from a start with parallel spins.", "The band gap is direct, at a point near k = (0.5, −0.25, 0.27). The conduction bands are as low at a point near k = (0.66, −0.32, 0.29), to within 0.01 eV. Here k is in the reciprocal axes of the conventional cell."]}, "run_times": {"relaxation_and_ground_state": ["The learned potential PET-MAD, first guess at the structure, which DFT may not use (18 atoms): 15 s on 4 vCPUs (AMD EPYC).", "Our DFT code, r²SCAN single point, 3 runs (18 atoms): from 8 s (48 k-points) to 22 s (48 k-points, spin-polarised) on 4 vCPUs (Intel Xeon), summing to 50 s.", "Our DFT code, r²SCAN relaxation (18 atoms, 48 k-points, 6 steps): 21 s on 4 vCPUs (Intel Xeon).", "Our DFT code, r²SCAN single point with band energies (18 atoms, 48 k-points, bands at 53 k-points): 7 s on 16 vCPUs (Intel Xeon).", "Our DFT code, r²SCAN single point with band energies, 2 runs (18 atoms, 48 k-points): 19 s (bands at 45 k-points) and 19 s (bands at 21 k-points) on 4 vCPUs (Intel Xeon).", "Our DFT code, r²SCAN+SOC single point with band energies, 2 runs (18 atoms, 48 k-points): 10 s (with a search for the band edges over many further k-points) and 12 s (bands at 11 k-points) on 16 vCPUs (Intel Xeon).", "Together these used 16 vCPU-minutes."]}}